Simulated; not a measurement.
{"formula": "Pr2HfS5", "space_group": "Pnma", "property": "orbital make-up of the electronic states", "method": {"name": "r²SCAN, with Löwdin's projections of the states", "program": "our DFT code", "known_error": "In our tests on 61 crystals, our DFT code and VASP agreed within 0.05 eV on a centre and 1 point on a share nine times in ten, but another choice of orbitals often changes a share by 10 to 60% of itself, and typically moves a centre by 0.1 eV, or by 0.3 for an early metal's d and 0.7 for a metal's p."}, "notes": ["Our DFT code projects the states on free atoms' orbitals, made orthogonal by Löwdin's method, and our own script averages over energy, so counts and shares are approximate.", "A shell's centre is the mean energy of the middle 80% of its filled states, over all its element's atoms, and its marks are the means around their 10% and 90% points. Its count includes its share of the bonds, so a formally empty shell has one too.", "Energies are from the valence-band top, and states are counted down to −17 eV. A shell may have gaps between its marks, so its centre is a mean and needn't be a level. Weight in a distant band can pull a mark far out, and the centre too.", "The shares of the highest filled and the lowest empty state are means over any states that are degenerate with them. Those within 0.3 eV can differ, since a flatter band nearby can outweigh that state.", "The rest of the states lies in shells that aren't named, such as most elements' outer s, or in no orbital, as between the atoms. Most metals' empty p shells aren't projected on, so their neighbours' counts and shares take in part of that weight.", "The d shell of Pr is wide enough to take in part of the neighbours' states, so its weight in the filled states can be too high.", "These states are calculated without spin–orbit coupling, which would split Hf 5d.", "The remaining notes are on the crystal's structure and ground state.", "Pr is calculated as trivalent, with its 4f electrons held in the core, so their moment and levels are left out. Its PAW file is pslibrary's, regenerated with an added f projector that was set by agreement with VASP.", "The gap in r²SCAN is typically 20 to 30% too narrow, by our tests.", "The ground state's values with spin–orbit coupling are our DFT code's without it, plus the changes that VASP finds in r²SCAN, since our DFT code can't add it with our PAW files that hold 4f electrons in the core."], "values": {"filled_shells": {"Pr 5d": {"electrons_per_atom": 1.8, "centre_eV": null, "lower_mark_eV": null, "upper_mark_eV": -1.3}, "Hf 5d": {"electrons_per_atom": 2.5, "centre_eV": null, "lower_mark_eV": null, "upper_mark_eV": -1.2}, "S 3p": {"electrons_per_atom": 4.7, "centre_eV": -2.5, "lower_mark_eV": -4.3, "upper_mark_eV": -0.8}}, "shares_within_0.3_eV_of_the_valence_band_top_percent": {"S 3p": 92, "Pr 5d": 3, "Hf 5d": 3, "the rest": 3}, "shares_within_0.3_eV_of_the_conduction_band_bottom_percent": {"Pr 5d": 71, "S 3p": 10, "Hf 5d": 8, "the rest": 11}, "shares_of_the_highest_filled_state_percent": {"S 3p": 95, "Pr 5d": 1, "Hf 5d": 1, "the rest": 3}, "shares_of_the_lowest_empty_state_percent": {"Pr 5d": 75, "S 3p": 9, "Hf 5d": 5, "the rest": 11}}, "structure": {"cell": {"a": 11.625, "b": 8.07, "c": 7.413}, "sites": [["Pr", "8d", 0.1745, 0.0004, 0.0426], ["Hf", "4c", 0.4925, 0.25, 0.0719], ["S", "4c", 0.205, 0.25, 0.3293], ["S", "4c", 0.3148, 0.25, 0.8502], ["S", "4c", 0.4947, 0.25, 0.4401], ["S", "8d", 0.0807, 0.0342, 0.6681]], "relaxed_in": "r²SCAN", "starting_structure": "a calculated one from the Materials Project"}, "ground_state": {"method": "r²SCAN", "program": "our DFT code", "energy_above_hull_meV_per_atom": 0, "magnetic_order_without_4f_moments": "none"}, "notes_on_the_results": {"notes": ["Part of Pr 5d lies far down, among the s bands, which pull its lower mark down to −11.6 eV, and can pull its centre too, which comes out at −3.68 eV, so neither is given as a value.", "Part of Hf 5d lies far down, among the s bands, which pull its lower mark down to −11.2 eV, and can pull its centre too, which comes out at −3.70 eV, so neither is given as a value."]}, "run_times": {"this_property": ["Our DFT code, r²SCAN single point with density of states (32 atoms, 36 k-points, 280-point k-mesh for the density of states): 1.8 min on 16 vCPUs (AMD EPYC)."]}}